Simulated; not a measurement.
{"material": "amorphous Mg₀.₇Al₀.₃O₁.₁₅ on 4H-SiC", "family": "amorphous insulators on GaN and silicon carbide", "design": {"channel": "4H-SiC", "host": "Mg", "guest": "Al", "share": 0.3, "nitrogen": 0}, "what": "one cell of amorphous Mg₀.₇Al₀.₃O₁.₁₅", "formula": "Al18Mg42O69", "method": "Quenched from the melt with the learned potential PET-MAD, which also gave the vibrations, and relaxed with its cell in r²SCAN (our DFT code). The gap with vibrations is from one snapshot, so its difference from the gap at rest is noisy. A gap is at Γ. It passes over one filled level for every 20 anions, and up to as many empty ones that are spread over fewer than ten atoms. The optical permittivity is from r²SCAN in VASP.", "check_against_measurements": {"summary": "Barriers for holes were compared with 18 photoemission values from three groups, mostly of simple oxides on GaN. A change of insulator within one group's values was 0.63 eV off, against 1.03 eV for predicting no change, but among the metal oxides alone it was hardly better than predicting no change. Barriers for electrons failed the same check (1.6 eV off, no better than no change), and oxynitrides, the interface's own dipole and the other properties are unchecked.", "properties": {"barrier for holes": {"bar": "missed, with an error in a change of 0.63 eV, where 0.5 was allowed and predicting no change gives 1.03", "least_change_taken_as_resolved": "0.65 eV"}}, "failed": {"barrier for electrons": "an error in a change of 1.63 eV, against a bar of 0.50 and 1.60 for predicting no change"}}, "known_limit": "Against 12 measured cases on GaN and SiC, ten of this method's conduction edges were within about 0.8 eV, as often high as low. MgO's was about 3 eV too low, and that of an oxide of Al and Ti 1.5 eV too high. So a change in the barrier for electrons between insulators was no better than predicting none.", "caveats": ["By our own rule, a cell is partly crystallised if its cations' strongest Bragg peak is over half a perfect crystal's. Glassy ones have 0.15 to 0.4 of it, and some lie between.", "The hybrid's gaps of these glasses can miss those of real films by about 2 eV either way. Silica's is 9.9 eV against a measured 8.9 (Afanas'ev and Stesmans, 2000), and MgO's barriers on GaN are 2.3 eV for holes and 0.1 for electrons, against a measured 1.2 and 2.8 (Supardan and colleagues, 2019)."], "quench_ps": 14.4, "partly_crystallised": false, "density_g_cm3": 2.886, "optical_permittivity_zz": 2.784, "gap_ev": {"r2scan": 3.507, "hse06": 4.513, "dielectric_dependent_pbe0": 6.29, "dielectric_dependent_pbe0_with_vibrations": 5.959}, "cations": {"Al": {"anions_around": 4.111, "median_bond_angstrom": 1.774}, "Mg": {"anions_around": 4.476, "median_bond_angstrom": 2.014}}, "largest_force_left_ev_angstrom": 0.039, "structure_from_learned_potential": {"lattice_angstrom": [[11.502, 0.0, 0.0], [0.0, 11.502, 0.0], [0.0, 0.0, 11.502]], "sites_fractional": [["O", 0.9063, 0.1305, 0.6629], ["O", 0.4209, 0.5751, 0.0681], ["Al", 0.8675, 0.7325, 0.8068], ["O", 0.955, 0.6991, 0.2544], ["O", 0.6778, 0.1963, 0.8288], ["Mg", 0.6283, 0.8385, 0.7589], ["O", 0.1819, 0.6794, 0.3912], ["Mg", 0.3423, 0.6143, 0.6627], ["O", 0.8378, 0.4564, 0.3267], ["Al", 0.1569, 0.9477, 0.4287], ["O", 0.6461, 0.5638, 0.0668], ["Mg", 0.4956, 0.1759, 0.939], ["O", 0.3877, 0.1572, 0.5693], ["Al", 0.528, 0.6456, 0.1706], ["O", 0.7397, 0.2726, 0.5778], ["Al", 0.7173, 0.067, 0.9018], ["O", 0.1314, 0.2353, 0.6933], ["Mg", 0.0884, 0.7133, 0.5288], ["Mg", 0.9588, 0.9274, 0.9266], ["O", 0.1459, 0.6689, 0.1243], ["Al", 0.3933, 0.049, 0.6749], ["Al", 0.1336, 0.3423, 0.903], ["Al", 0.4133, 0.8712, 0.299], ["Al", 0.1175, 0.6332, 0.808], ["O", 0.0575, 0.9264, 0.3132], ["O", 0.8503, 0.0642, 0.977], ["Mg", 0.5294, 0.4414, 0.052], ["O", 0.0467, 0.8808, 0.0663], ["O", 0.4153, 0.093, 0.8193], ["Mg", 0.9068, 0.8511, 0.3323], ["Al", 0.3347, 0.0214, 0.0887], ["O", 0.2043, 0.3599, 0.4809], ["O", 0.4669, 0.5939, 0.78], ["O", 0.5398, 0.8769, 0.3888], ["O", 0.6151, 0.7721, 0.1283], ["O", 0.3115, 0.441, 0.6701], ["Mg", 0.701, 0.7041, 0.9862], ["O", 0.7028, 0.536, 0.571], ["Mg", 0.5987, 0.65, 0.4653], ["Al", 0.8061, 0.7906, 0.5397], ["Mg", 0.7487, 0.0455, 0.3844], ["Mg", 0.8099, 0.2986, 0.2719], ["O", 0.6186, 0.0707, 0.5148], ["Mg", 0.0564, 0.1709, 0.312], ["Mg", 0.9037, 0.2639, 0.5557], ["Mg", 0.1792, 0.7958, 0.9944], ["Mg", 0.8798, 0.5496, 0.6121], ["O", 0.5711, 0.5829, 0.3059], ["O", 0.936, 0.2495, 0.3906], ["O", 0.2724, 0.9643, 0.7202], ["O", 0.4538, 0.1603, 0.3349], ["O", 0.5883, 0.4009, 0.7112], ["O", 0.7113, 0.9829, 0.7777], ["Mg", 0.9403, 0.2023, 0.0258], ["Al", 0.2166, 0.3917, 0.3317], ["Mg", 0.3488, 0.6303, 0.3692], ["O", 0.8436, 0.9335, 0.4811], ["O", 0.5749, 0.3419, 0.175], ["O", 0.165, 0.4046, 0.0453], ["O", 0.7155, 0.1565, 0.2601], ["Mg", 0.5218, 0.4205, 0.3106], ["O", 0.7141, 0.6931, 0.8089], ["Mg", 0.0146, 0.4427, 0.1323], ["O", 0.8781, 0.8237, 0.683], ["Mg", 0.4249, 0.6687, 0.9205], ["Mg", 0.6272, 0.576, 0.7282], ["Mg", 0.2947, 0.11, 0.3194], ["O", 0.9815, 0.1055, 0.1667], ["Mg", 0.7237, 0.1253, 0.6698], ["Mg", 0.9428, 0.9682, 0.6156], ["O", 0.2868, 0.9386, 0.9683], ["Al", 0.0738, 0.9825, 0.1718], ["O", 0.5129, 0.3467, 0.914], ["O", 0.3515, 0.4599, 0.3309], ["O", 0.0945, 0.4831, 0.2854], ["O", 0.2124, 0.0494, 0.1723], ["O", 0.7425, 0.7379, 0.3982], ["O", 0.487, 0.9294, 0.6588], ["O", 0.7846, 0.9323, 0.2505], ["Mg", 0.2492, 0.5577, 0.0505], ["O", 0.112, 0.4707, 0.8188], ["Mg", 0.8399, 0.6152, 0.3505], ["Mg", 0.7814, 0.4613, 0.062], ["Mg", 0.3735, 0.4309, 0.5117], ["Mg", 0.8015, 0.058, 0.1466], ["O", 0.9886, 0.2791, 0.8783], ["O", 0.4074, 0.7294, 0.2473], ["O", 0.5315, 0.3424, 0.4768], ["O", 0.9213, 0.676, 0.5061], ["Al", 0.0152, 0.1669, 0.766], ["Mg", 0.9267, 0.4671, 0.871], ["O", 0.398, 0.1618, 0.0792], ["Al", 0.6519, 0.3427, 0.8389], ["O", 0.4316, 0.6035, 0.5173], ["O", 0.8831, 0.3302, 0.1173], ["Al", 0.6492, 0.3894, 0.5705], ["O", 0.1598, 0.102, 0.4345], ["O", 0.9424, 0.6029, 0.7666], ["O", 0.0914, 0.888, 0.5547], ["Al", 0.1006, 0.6461, 0.2685], ["Mg", 0.1406, 0.8626, 0.7191], ["O", 0.3009, 0.9331, 0.379], ["Al", 0.5716, 0.9177, 0.5326], ["O", 0.6541, 0.7978, 0.5886], ["O", 0.5156, 0.8184, 0.9046], ["Mg", 0.2182, 0.204, 0.5526], ["O", 0.9303, 0.5484, 0.0282], ["Mg", 0.6646, 0.8229, 0.2795], ["Mg", 0.4324, 0.424, 0.7812], ["Mg", 0.3983, 0.9163, 0.8386], ["Mg", 0.2253, 0.0703, 0.8522], ["Mg", 0.1406, 0.407, 0.6477], ["Mg", 0.9649, 0.7134, 0.0753], ["O", 0.7617, 0.4287, 0.8887], ["Mg", 0.9813, 0.4156, 0.4045], ["O", 0.8543, 0.7859, 0.9547], ["O", 0.4408, 0.951, 0.1703], ["Mg", 0.5525, 0.9046, 0.0509], ["Al", 0.5085, 0.1814, 0.4719], ["O", 0.6151, 0.0601, 0.0174], ["O", 0.0657, 0.7781, 0.853], ["O", 0.1999, 0.2611, 0.2576], ["Mg", 0.2472, 0.2483, 0.0946], ["O", 0.9781, 0.4191, 0.5761], ["O", 0.179, 0.6776, 0.6708], ["O", 0.2499, 0.657, 0.9062], ["O", 0.2081, 0.2146, 0.9325], ["O", 0.0555, 0.0255, 0.8143], ["Mg", 0.5505, 0.1754, 0.1938]]}, "structure_after_r2scan": {"lattice_angstrom": [[11.366, -0.204, -0.16], [-0.204, 11.449, 0.115], [-0.16, 0.115, 11.548]], "sites_fractional": [["O", 0.9006, 0.1259, 0.6736], ["O", 0.4369, 0.5794, 0.0752], ["Al", 0.8712, 0.7304, 0.8072], ["O", 0.9346, 0.6705, 0.2375], ["O", 0.6768, 0.1949, 0.8375], ["Mg", 0.6301, 0.8302, 0.7576], ["O", 0.1652, 0.6673, 0.3969], ["Mg", 0.3474, 0.6153, 0.6642], ["O", 0.7919, 0.4448, 0.3342], ["Al", 0.1498, 0.9487, 0.43], ["O", 0.693, 0.5639, 0.083], ["Mg", 0.5069, 0.177, 0.9429], ["O", 0.3772, 0.1563, 0.5721], ["Al", 0.507, 0.6615, 0.1919], ["O", 0.7471, 0.2826, 0.5945], ["Al", 0.7172, 0.0603, 0.8984], ["O", 0.1127, 0.2397, 0.6797], ["Mg", 0.0907, 0.7195, 0.5349], ["Mg", 0.9629, 0.929, 0.9299], ["O", 0.146, 0.6593, 0.135], ["Al", 0.3995, 0.0462, 0.6759], ["Al", 0.1437, 0.3481, 0.8998], ["Al", 0.4091, 0.8798, 0.3119], ["Al", 0.1204, 0.6347, 0.8091], ["O", 0.0542, 0.9051, 0.3155], ["O", 0.8541, 0.0616, 0.9724], ["Mg", 0.5565, 0.4515, 0.0634], ["O", 0.0534, 0.8776, 0.0683], ["O", 0.4307, 0.0928, 0.8189], ["Mg", 0.9024, 0.8113, 0.3351], ["Al", 0.3367, 0.0214, 0.0969], ["O", 0.2103, 0.3544, 0.4784], ["O", 0.472, 0.5897, 0.7855], ["O", 0.5393, 0.8861, 0.3965], ["O", 0.6098, 0.7723, 0.1428], ["O", 0.3105, 0.4424, 0.6701], ["Mg", 0.6998, 0.7124, 0.991], ["O", 0.7005, 0.5408, 0.5765], ["Mg", 0.5994, 0.6531, 0.4699], ["Al", 0.8047, 0.7971, 0.5385], ["Mg", 0.8173, 0.0685, 0.3633], ["Mg", 0.758, 0.3107, 0.2389], ["O", 0.6012, 0.0806, 0.5391], ["Mg", 0.0509, 0.1833, 0.3065], ["Mg", 0.9107, 0.2627, 0.5641], ["Mg", 0.1839, 0.7973, 0.9976], ["Mg", 0.8805, 0.5601, 0.5909], ["O", 0.5733, 0.5801, 0.3042], ["O", 0.9207, 0.2281, 0.3961], ["O", 0.2744, 0.9677, 0.7284], ["O", 0.4476, 0.1677, 0.3403], ["O", 0.5787, 0.3942, 0.7078], ["O", 0.7036, 0.9816, 0.7751], ["Mg", 0.9384, 0.2022, 0.0316], ["Al", 0.2106, 0.3912, 0.3312], ["Mg", 0.3305, 0.6323, 0.3792], ["O", 0.8361, 0.943, 0.4824], ["O", 0.5832, 0.339, 0.1865], ["O", 0.1774, 0.4053, 0.0424], ["O", 0.7124, 0.1439, 0.2465], ["Mg", 0.5157, 0.4164, 0.315], ["O", 0.7147, 0.6906, 0.8148], ["Mg", 0.0275, 0.4435, 0.1178], ["O", 0.8751, 0.8297, 0.6883], ["Mg", 0.4278, 0.665, 0.9202], ["Mg", 0.6349, 0.5667, 0.7357], ["Mg", 0.2865, 0.1151, 0.3214], ["O", 0.9825, 0.103, 0.1698], ["Mg", 0.7197, 0.1271, 0.6715], ["Mg", 0.9405, 0.9718, 0.6161], ["O", 0.3021, 0.9375, 0.9745], ["Al", 0.0683, 0.9759, 0.1791], ["O", 0.5277, 0.354, 0.9236], ["O", 0.3456, 0.4678, 0.3249], ["O", 0.0789, 0.4689, 0.2846], ["O", 0.2125, 0.0456, 0.1739], ["O", 0.7397, 0.7332, 0.3888], ["O", 0.4812, 0.9169, 0.6628], ["O", 0.8083, 0.928, 0.2459], ["Mg", 0.2571, 0.5615, 0.0621], ["O", 0.1167, 0.4711, 0.8089], ["Mg", 0.7551, 0.5956, 0.2724], ["Mg", 0.8086, 0.4674, 0.0262], ["Mg", 0.3747, 0.43, 0.5161], ["Mg", 0.784, 0.0446, 0.1316], ["O", 0.998, 0.2763, 0.8839], ["O", 0.395, 0.7358, 0.2617], ["O", 0.5292, 0.3442, 0.4795], ["O", 0.9242, 0.7026, 0.5048], ["Al", 0.0153, 0.1646, 0.7727], ["Mg", 0.9388, 0.4625, 0.8428], ["O", 0.4052, 0.1616, 0.0807], ["Al", 0.6534, 0.3407, 0.8323], ["O", 0.4298, 0.6051, 0.517], ["O", 0.882, 0.3364, 0.1131], ["Al", 0.6514, 0.3915, 0.5725], ["O", 0.1492, 0.1029, 0.4269], ["O", 0.9467, 0.6078, 0.752], ["O", 0.0924, 0.8952, 0.5609], ["Al", 0.0826, 0.633, 0.2722], ["Mg", 0.14, 0.8659, 0.724], ["O", 0.2965, 0.9371, 0.3872], ["Al", 0.5731, 0.9237, 0.5405], ["O", 0.6531, 0.7973, 0.5861], ["O", 0.5224, 0.8128, 0.9109], ["Mg", 0.2094, 0.1987, 0.553], ["O", 0.9593, 0.5446, 0.9976], ["Mg", 0.6668, 0.8489, 0.2906], ["Mg", 0.4299, 0.4188, 0.7864], ["Mg", 0.407, 0.9147, 0.8397], ["Mg", 0.2399, 0.0751, 0.8558], ["Mg", 0.1392, 0.41, 0.6355], ["Mg", 0.9705, 0.707, 0.0676], ["O", 0.7687, 0.4357, 0.8627], ["Mg", 0.9443, 0.4102, 0.3895], ["O", 0.8582, 0.7847, 0.9548], ["O", 0.4459, 0.9561, 0.1821], ["Mg", 0.5426, 0.8998, 0.0566], ["Al", 0.5003, 0.1839, 0.4801], ["O", 0.6236, 0.047, 0.0193], ["O", 0.0692, 0.7761, 0.8568], ["O", 0.2005, 0.2639, 0.2504], ["Mg", 0.2597, 0.2541, 0.0902], ["O", 0.9771, 0.4283, 0.5585], ["O", 0.1878, 0.6853, 0.6767], ["O", 0.2536, 0.6575, 0.9162], ["O", 0.2344, 0.2307, 0.9185], ["O", 0.0658, 0.0294, 0.8253], ["Mg", 0.544, 0.1674, 0.2039]]}, "run_times": ["r²SCAN and HSE06 on the channel's crystal in our DFT code (8 atoms): 8 s on 16 vCPUs (Intel Xeon).", "melt, quench and vibrations of the glass with PET-MAD, 6 runs (129 atoms): 3,215 to 3,412 s each on 4 vCPUs (AMD EPYC).", "r²SCAN relaxation of the glass in our DFT code, 6 runs (129 atoms): 93 to 545 s each on 16 vCPUs (AMD EPYC, Intel Xeon).", "levels of the glass in our DFT code, once with HSE06 and twice with dielectric-dependent PBE0, 6 runs (129 atoms): 276 to 616 s each on 16 vCPUs (AMD EPYC, Intel Xeon).", "melt and quench of the insulator on the channel with PET-MAD, 10 runs (296 atoms): 680 to 1,750 s each on 16 vCPUs (AMD EPYC, Intel Xeon).", "r²SCAN relaxation of the stack in our DFT code, 10 runs (392 atoms): 143 to 506 s each on 16 vCPUs (AMD EPYC, Intel Xeon)."]}